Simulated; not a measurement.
{"formula": "Ba5Pd2In", "space_group": "I4/mcm", "property": "plasma frequency and Fermi velocity", "method": {"name": "r²SCAN", "program": "The DFT code and BoltzTraP2 26.3.1", "known_error": "In our tests on 28 metals, its plasma frequencies missed the measured ones by 13% in the median and were mostly too high, most of all in the magnets Fe and FeSn, at 1.7 and 2.6 times the measured."}, "notes": ["BoltzTraP2 interpolated the bands from 625 irreducible k-points. The sums over the Fermi surface are at 300 K, without spin–orbit coupling. The plasma frequency is Drude's, unscreened. All electrons are taken to have one mean free path λ, which isn't calculated. Correlations that make electrons heavier are left out.", "These are the figures of the magnetic order that is given, and can change much with that order."], "caution": "The crystal's structure or ground state is in some doubt; see the notes after the results.", "structure": {"cell": {"a": 8.732, "c": 16.168}, "sites": [["Ba", "4c", 0, 0, 0], ["Ba", "16l", 0.1714, 0.6714, 0.1355], ["Pd", "8h", 0.3837, 0.8837, 0], ["In", "4a", 0, 0, 0.25]], "relaxed_in": "r²SCAN", "starting_structure": "a calculated one from the Alexandria database"}, "values": {"plasma_frequency_eV": 1.73, "rms_fermi_velocity_1e5_m_per_s": 2.58, "resistivity_times_mean_free_path_1e-16_ohm_m2": 47.6, "lowest_plasma_frequency_eV": 1.37, "highest_plasma_frequency_eV": 1.88, "resistivity_times_mean_free_path_along_best_axis_1e-16_ohm_m2": 40.8, "resistivity_times_mean_free_path_along_worst_axis_1e-16_ohm_m2": 71.1, "spin_polarisation_of_current_percent": 3}, "ground_state": {"method": "r²SCAN", "program": "dft", "energy_above_hull_meV_per_atom": 0, "magnetic_order": "ferromagnetic", "kind_of_order_is_decided_in_this_method": false}, "notes_on_the_results": {"notes": ["The plasma frequency is 1.88 eV in the ab plane and 1.37 along c, with a root mean square of 1.73.", "The resistivity times λ is 40.8 × 10⁻¹⁶ Ω m² in the ab plane and 71.1 along c, with a harmonic mean of 47.6.", "The mean plasma frequency is 1.24 eV for the majority spin and 1.20 eV for the minority spin, which add in squares. In these sums the two spins have 0.35 and 0.31 states per eV and atom, with root-mean-square velocities of 2.54 and 2.64 × 10⁵ m/s. With one relaxation time, the current's spin polarisation is 3%, in favour of the majority spin.", "The remaining notes are on the crystal's structure and ground state.", "The magnetic order is undecided, since the lowest states are too close to rank with confidence. DFT often gives a metal weak moments that the real one lacks, so this one's may not be real."]}, "run_times": {"this_property": ["r²SCAN single point with band energies, 10 runs (16 atoms, 147 k-points, spin-polarised): from 41 s (bands at 20 k-points) to 2.4 min (bands at 320 k-points) on 16 vCPUs (AMD EPYC), summing to 15 min.", "BoltzTraP2, band interpolation and Boltzmann transport, 5 runs (16 atoms): from 3 s (19 bands, 46 irreducible k-points) to 11 s (19 bands, 625 irreducible k-points) on 4 vCPUs (AMD EPYC), summing to 26 s.", "Together these used 4.2 vCPU-hours."]}}